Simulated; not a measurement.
{"host": "amorphous Ti₃₅Si₂₂N₄₃", "what": "The cells of an amorphous conductor, as hosts for diffusing guests.", "lab_check": "Only four hosts' densities were compared with measured ones, and with no pass mark. The main method's was 3% under that of Ta–Si–N (from Pokela et al.'s atomic density, 1991), 7% over that of Ni–P (Ogi et al., 2002), 0.2% under that of CuZr (as quoted in arXiv:2508.11989), and 3% under that of Pd₄Si (as quoted by Rodríguez et al., 2022).", "method": "Plane-wave PAW r²SCAN, with a Gaussian smearing of 0.1 eV. The lattices and values are on a shifted 2×2×2 mesh, and the atoms were last relaxed at the one k-point (¼, ¼, ¼). PBEsol's and RPBE's densities only scale those cells to the same pressure. The states at the Fermi level are a mean over 0.5 eV, of both spins. Neighbours lie within 0.45 Å of the sum of the two covalent radii.", "cells": "3 periodic cells with no surface, chosen from four or five for a low energy and no strong Bragg peak, though so small a cell can be partly ordered or demixed. Learned potentials quenched them from the melt (NEP89, under 1 GPa, at about 90 K/ps; PET-MAD-S 1.6 at about 200 K/ps), with springs to keep hot anions from pairing. The learned PET-MAD-S 1.6 annealed each briefly and kept whichever of 470 or more local disturbances, swaps of unlike atoms among them, lowered it, and r²SCAN relaxed it to about zero stress. Such a glass can still settle further, and a deposited film can be more porous, less pure or crystalline.", "atoms_in_a_cell": {"N": 50, "Si": 26, "Ti": 40}, "in_r²SCAN_without_spin": {"density_g_cm3": 4.0, "one_cell's_rough_bulk_modulus_GPa": 170, "states_at_the_Fermi_level_per_eV_and_atom": 0.35}, "density_g_cm3": {"r²SCAN": 4.0, "PBEsol": 4.05, "RPBE": 3.87}, "neighbours_in_r²SCAN": {"Si around N": {"count": 1.03, "mean_Å": 1.75}, "Ti around N": {"count": 3.28, "mean_Å": 2.11}, "N around Si": {"count": 1.99, "mean_Å": 1.75}, "Si around Si": {"count": 1.21, "mean_Å": 2.43}, "Ti around Si": {"count": 4.06, "mean_Å": 2.78}, "N around Ti": {"count": 4.1, "mean_Å": 2.11}, "Si around Ti": {"count": 2.64, "mean_Å": 2.78}, "Ti around Ti": {"count": 6.72, "mean_Å": 3.11}}, "cells_in_r²SCAN_Å": [{"lattice": [[10.922, 0.025, -0.201], [0.022, 11.188, -0.069], [-0.201, -0.071, 10.912]], "atoms": "N 0.86 4.59 2.83; N 2.90 6.64 5.29; N 9.03 3.38 1.07; N 2.61 0.03 1.99; N 2.83 2.65 9.31; N 9.70 8.78 4.61; N 1.35 2.23 3.56; N 5.72 6.92 8.58; N 8.37 6.26 5.14; N 4.37 8.87 3.95; N 10.00 0.63 4.88; N 1.18 9.03 2.92; N 4.67 1.62 3.17; N 1.33 4.00 5.59; N 9.22 9.26 1.83; N 6.80 4.49 7.10; N 3.12 3.04 1.54; N 10.76 0.63 1.91; N 0.96 9.61 0.32; N 7.47 5.62 2.46; N 5.21 2.24 6.22; N 4.40 5.75 2.28; N 3.72 4.92 7.16; N 0.22 6.73 6.02; N 9.44 7.16 -0.02; N 8.01 1.95 5.94; N 5.70 6.06 4.92; N 4.13 5.12 10.36; N 10.18 6.93 2.99; N 9.61 3.43 4.22; N 5.84 10.25 1.92; N 0.34 0.28 7.75; N 3.44 8.29 0.90; N 7.81 1.44 3.14; N 1.28 10.01 5.28; N 0.69 0.81 10.54; N 5.10 9.66 10.03; N 6.10 3.38 1.26; N 6.40 3.53 4.12; N 7.01 8.06 3.43; N 3.75 0.19 5.33; N 3.72 4.01 4.53; N 5.65 2.73 9.22; N 4.62 1.05 0.43; N 7.11 5.03 10.20; N 6.56 7.52 0.50; N 1.24 6.85 1.17; N 6.58 10.46 4.75; N 5.74 11.00 7.45; N 5.92 8.16 6.34; Si 10.42 8.68 3.00; Si 7.09 6.40 3.96; Si 8.09 0.60 0.11; Si 9.87 7.01 4.75; Si 4.45 0.87 6.89; Si 0.04 5.84 2.00; Si 3.26 0.95 8.87; Si 0.34 5.96 7.57; Si 0.48 4.09 10.43; Si 2.79 4.92 5.65; Si 3.62 1.41 1.80; Si 1.43 3.17 1.94; Si 0.44 3.66 7.09; Si 3.21 9.32 7.89; Si 9.15 5.66 8.24; Si 5.95 9.43 3.41; Si 1.76 8.47 1.36; Si 8.48 1.18 8.91; Si -0.13 8.47 8.45; Si 2.14 7.39 8.69; Si 1.09 0.00 1.09; Si 8.15 10.04 9.23; Si 0.41 3.61 4.18; Si 8.58 8.55 7.54; Si 9.40 3.32 8.76; Si 8.88 1.87 4.43; Ti 7.20 3.03 10.58; Ti 4.36 3.05 10.69; Ti 7.48 6.98 9.70; Ti 8.25 7.38 1.65; Ti 6.19 1.57 4.50; Ti 1.02 2.01 8.99; Ti 2.78 10.11 3.88; Ti 9.28 5.05 -0.07; Ti 9.90 9.01 -0.11; Ti 3.11 2.02 4.69; Ti 0.20 6.54 10.18; Ti 6.07 5.54 0.88; Ti 2.57 4.63 8.90; Ti 4.25 6.88 3.95; Ti 7.01 6.51 6.86; Ti 5.39 4.17 5.61; Ti 10.44 10.10 6.09; Ti 5.63 4.84 8.83; Ti 5.65 0.49 9.64; Ti 10.29 2.12 0.25; Ti 9.00 0.02 2.22; Ti 6.26 1.12 1.69; Ti 4.25 6.96 7.08; Ti 7.58 11.13 6.74; Ti 3.21 6.20 0.81; Ti 8.63 4.12 6.14; Ti 2.08 0.05 6.66; Ti 4.76 3.77 2.81; Ti 6.79 2.57 7.57; Ti 7.67 8.81 5.29; Ti 4.27 10.12 0.67; Ti 1.19 10.45 9.23; Ti 6.01 9.05 8.26; Ti 0.63 0.40 4.02; Ti 9.97 1.58 6.83; Ti 4.85 9.70 5.89; Ti 6.96 9.53 0.36; Ti 1.69 8.10 6.06; Ti 4.70 7.64 10.25; Ti 7.73 3.67 2.48"}, {"lattice": [[11.465, 0.023, -0.114], [0.027, 11.075, -0.072], [-0.11, -0.068, 10.884]], "atoms": "N 3.07 4.57 4.09; N 8.03 2.58 4.90; N 9.43 6.96 4.92; N 0.96 5.27 5.66; N 10.00 6.50 7.72; N 7.20 8.29 2.83; N 11.38 8.81 5.03; N 0.51 7.25 10.13; N 5.42 3.52 2.93; N 0.75 5.93 2.86; N 4.64 0.14 0.62; N 1.67 0.39 0.04; N 3.68 8.47 1.02; N 5.63 6.11 3.92; N 2.83 10.04 4.84; N 4.30 1.45 5.21; N 3.39 4.77 7.11; N 0.44 8.60 2.14; N 8.25 4.50 7.33; N 11.27 3.39 3.66; N 11.19 8.72 7.81; N 5.50 9.58 8.59; N 9.55 7.00 1.76; N 0.85 4.78 8.39; N 9.17 10.37 4.05; N 8.15 8.41 7.42; N 1.87 7.21 7.43; N 1.47 2.88 1.51; N 5.73 4.92 8.39; N 6.41 0.09 2.79; N 4.05 5.67 1.73; N 9.11 1.44 2.68; N 7.09 9.80 0.18; N 2.55 9.06 9.16; N 5.46 3.69 5.89; N 4.61 8.10 5.91; N 1.03 10.96 6.92; N 4.07 3.11 0.11; N 6.88 9.99 5.16; N 8.17 4.72 3.11; N 7.25 4.95 0.05; N 9.10 8.46 9.97; N 0.19 0.17 3.07; N 4.81 9.09 3.48; N 2.62 5.48 10.10; N 10.64 3.25 6.45; N 2.53 7.34 4.03; N 3.15 1.05 2.76; N 1.60 2.33 5.38; N 9.75 9.99 1.28; Si 11.25 9.86 6.47; Si 7.30 1.33 8.65; Si 3.28 2.01 8.15; Si 0.86 5.54 10.05; Si 0.36 3.56 5.38; Si 5.82 6.83 5.56; Si 1.85 5.76 4.19; Si 10.84 -0.03 9.28; Si 9.61 8.08 8.35; Si 6.46 9.60 3.54; Si 3.58 8.50 4.61; Si 10.28 4.27 10.47; Si 6.35 0.08 1.03; Si 9.95 11.00 2.71; Si 5.07 5.06 6.81; Si 9.31 0.12 7.36; Si 4.53 10.95 7.90; Si 9.54 2.15 9.25; Si 9.51 2.27 1.09; Si 1.37 3.13 8.96; Si 5.47 6.60 8.90; Si 1.88 5.53 7.20; Si 6.61 6.61 0.16; Si 7.40 2.04 0.14; Si 1.18 8.08 8.76; Si 4.48 4.96 3.24; Ti 10.18 4.58 8.00; Ti 2.54 0.63 6.07; Ti 5.57 1.87 6.80; Ti 0.05 4.23 1.95; Ti 6.99 10.25 7.15; Ti 0.18 2.00 10.82; Ti 2.70 4.36 0.76; Ti 7.01 8.52 9.37; Ti 8.31 6.38 6.56; Ti 8.76 5.22 1.34; Ti 8.95 9.08 5.41; Ti 4.01 4.22 9.25; Ti 7.77 0.69 4.38; Ti 7.35 3.96 9.16; Ti 8.67 2.68 6.73; Ti 9.33 3.17 3.51; Ti 5.61 4.18 0.90; Ti 5.30 7.39 2.23; Ti 10.82 7.33 3.24; Ti 4.22 9.58 10.22; Ti 4.87 10.54 5.38; Ti 3.46 3.20 5.57; Ti 3.68 10.14 2.20; Ti 1.28 1.83 3.21; Ti 4.93 1.60 3.37; Ti 6.76 4.00 4.43; Ti 2.01 10.99 8.89; Ti 4.98 1.61 10.02; Ti 7.85 6.56 3.76; Ti 4.02 6.80 -0.04; Ti 0.39 10.46 1.03; Ti 1.16 9.61 3.75; Ti 8.85 10.67 10.47; Ti 11.15 7.13 6.15; Ti 10.73 8.12 0.43; Ti 2.94 1.56 0.88; Ti 8.14 8.41 1.17; Ti 2.12 7.61 2.04; Ti 11.39 1.59 7.37; Ti 3.92 8.25 7.77"}, {"lattice": [[11.048, -0.108, -0.05], [-0.112, 11.635, 0.053], [-0.048, 0.055, 11.322]], "atoms": "N 2.53 1.10 10.79; N 6.53 5.07 11.12; N 8.20 -0.00 3.02; N 7.69 7.27 5.83; N 3.87 5.94 5.75; N 1.47 7.33 4.23; N 2.96 5.83 8.66; N 6.71 1.32 4.59; N 5.27 7.16 8.29; N 6.95 1.41 7.23; N 6.73 10.11 11.11; N 6.66 2.37 10.27; N 5.41 4.32 8.71; N 3.04 9.82 4.28; N 2.38 4.69 2.51; N 9.78 2.27 2.91; N 5.09 7.80 4.35; N 10.39 10.55 2.33; N 9.73 5.60 4.09; N 3.32 6.13 0.04; N 6.44 10.18 7.84; N 4.11 3.63 0.60; N 1.17 4.36 5.23; N 9.64 9.54 5.91; N 5.46 7.79 10.79; N 9.10 4.86 1.11; N 10.55 3.39 7.21; N 8.50 3.42 5.08; N 6.19 8.44 2.15; N 8.77 0.74 0.22; N 8.23 0.17 9.27; N 3.46 8.22 2.03; N 4.92 5.79 2.35; N 6.59 3.39 2.40; N 8.78 5.75 9.73; N 8.15 8.23 8.57; N 3.55 1.93 3.14; N 5.20 1.23 1.00; N 4.20 8.81 6.62; N 9.02 8.32 3.25; N 9.46 9.72 10.86; N 3.95 10.19 0.24; N 8.17 7.48 0.47; N 2.06 10.93 2.00; N 8.98 2.95 9.29; N 5.09 11.28 3.36; N 4.68 11.53 6.05; N 4.75 0.50 9.10; N 7.06 9.95 4.83; N 0.37 4.64 10.55; Si 3.68 2.62 6.52; Si 3.63 5.10 1.38; Si 1.29 0.08 6.92; Si 6.44 4.65 7.29; Si 7.56 11.53 7.76; Si 0.38 2.00 3.68; Si 0.42 7.17 1.17; Si 8.10 5.80 0.01; Si 1.27 3.38 1.86; Si 8.25 1.67 10.11; Si 2.17 10.23 8.63; Si 5.72 1.37 5.99; Si 4.87 7.48 2.67; Si 6.68 8.44 0.54; Si 6.69 11.38 3.97; Si 4.86 4.52 5.40; Si 8.22 10.90 10.77; Si 1.49 10.25 5.07; Si 0.94 7.29 6.02; Si 1.28 8.50 10.19; Si -0.05 6.83 8.08; Si 0.77 11.37 3.08; Si 9.62 11.39 6.35; Si 10.88 10.18 9.85; Si 10.83 4.77 0.77; Si 6.08 4.85 3.25; Ti 2.63 3.43 4.15; Ti 10.25 4.38 8.99; Ti 0.79 5.70 3.46; Ti 7.40 4.21 9.50; Ti 0.08 9.32 7.23; Ti 2.01 10.90 11.31; Ti 5.12 11.54 10.96; Ti 6.24 8.58 9.11; Ti 3.42 0.45 4.52; Ti 9.19 6.51 2.43; Ti 8.59 3.88 3.07; Ti 5.41 1.69 2.87; Ti 9.55 0.62 1.92; Ti 5.96 3.26 0.51; Ti 2.91 1.02 8.93; Ti 3.30 7.86 8.09; Ti 5.64 2.37 8.52; Ti 9.81 8.89 1.43; Ti 0.84 2.60 6.22; Ti 3.59 8.21 11.27; Ti 1.69 8.62 2.77; Ti 9.49 7.83 9.90; Ti 1.72 6.00 10.12; Ti 10.52 4.95 5.93; Ti 8.33 6.40 7.71; Ti 8.81 1.58 4.56; Ti 9.10 10.14 4.02; Ti 3.32 1.93 1.01; Ti 2.40 5.33 6.86; Ti 4.77 5.94 9.78; Ti 9.58 7.54 5.09; Ti 7.75 5.28 5.12; Ti 7.77 9.10 6.72; Ti 3.23 7.77 5.19; Ti 4.93 9.76 5.09; Ti 3.88 10.20 2.24; Ti 7.07 8.15 4.01; Ti 5.62 7.06 6.31; Ti 8.51 3.02 7.08; Ti 4.54 10.61 7.73"}], "run_times": ["r²SCAN relaxations of a host's cell, and its pressures in PBEsol and RPBE, in the DFT code, 2 runs (116 atoms): 32 to 46 s each on one H100.", "r²SCAN relaxations of a host's cell, and its pressures in PBEsol and RPBE, in the DFT code, 2 runs (116 atoms): 40 to 44 s each on one H200.", "a search for open vacancies on the learned potential PET-MAD-S 1.6, 3 runs (116 atoms): 1,592 to 2,778 s each on 8 vCPUs (AMD EPYC, Intel Xeon).", "a search for paths on the learned potential PET-MAD-S 1.6, 3 runs (115 atoms): 2,493 to 3,095 s each on 4 vCPUs (AMD EPYC).", "r²SCAN relaxations and elastic bands in the DFT code, for a hop into a vacancy, 12 runs (115 atoms): 20 to 52 s each on one H200.", "searches for lower electronic states, and single points in r²SCAN, PBEsol and RPBE, in the DFT code, 2 runs (116 atoms): 51 to 63 s each on one H100.", "searches for lower electronic states, and single points in r²SCAN, PBEsol and RPBE, in the DFT code (116 atoms): 60 s on one H200.", "r²SCAN relaxations at two volumes in the DFT code (116 atoms): 16 s on one H200."]}